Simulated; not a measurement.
{"formula": "MgCdTe2", "space_group": "Pmn2_1", "property": "dielectric response", "method": {"name": "r²SCAN perturbation theory for the field, and r²SCAN+rVV10 finite displacements for the vibrations, at 0 K", "program": "dft", "known_error": "In our tests against measurements, in r²SCAN, electronic permittivities of main-group and closed-shell compounds were typically 4% too high (65 crystals), and static ones under 20 were 4% off (85, mostly measured at room temperature)."}, "notes": ["The indices and the reflectance, at normal incidence, hold well below the gap and above the vibrations, and the polarisability is by Clausius and Mossotti's relation. A single permittivity is a mean over directions, and the single index and the reflectance follow from the mean electronic permittivity. The principal indices are listed lowest first, and the birefringence is their spread.", "Tensors have x along a and y in the plane of a and b, and a Born tensor is that of the atom at its site's listed position, with a row for each direction of the field. An element's sites are numbered in the structure's order.", "The listed frequencies are harmonic, at Γ and transverse, with each degenerate set given once. Stability away from Γ wasn't calculated.", "The static permittivity is for a cell that keeps its shape, so it leaves out any part from a piezoelectric strain.", "The values leave out spin–orbit coupling.", "The remaining notes are on the crystal's structure and ground state.", "The gap in r²SCAN+rVV10 is typically 20 to 30% too narrow, by our tests.", "With spin–orbit coupling a gap in r²SCAN+rVV10 is usually too narrow, so it needn't be nearer the real one than the gap without."], "structure": {"cell": {"a": 4.587, "b": 7.908, "c": 7.498}, "sites": [["Mg", "2a", 0, 0.0815, 0], ["Cd", "2a", 0, 0.4142, 0.4996], ["Te", "2a", 0, 0.0777, 0.372], ["Te", "2a", 0, 0.4134, 0.8768]], "relaxed_in": "r²SCAN+rVV10", "starting_structure": "a calculated one from the Alexandria database"}, "values": {"static_permittivity": 8.55, "electronic_permittivity": 5.99, "ionic_permittivity": 2.56, "refractive_index": 2.45, "principal_refractive_indices": [2.433, 2.45, 2.459], "birefringence": 0.026, "reflectance_below_the_gap": 0.176, "electronic_polarisability_Å3_per_formula_unit": 20.3, "static_permittivity_tensor": [[8.45, 0, 0], [0, 8.37, 0], [0, 0, 8.83]], "electronic_permittivity_tensor": [[6.0, 0, 0], [0, 5.92, 0], [0, 0, 6.05]], "born_charges_e": [{"site": "Mg", "mean": 1.92, "tensor": [[1.85, 0, 0], [0, 1.96, 0.14], [0, -0.16, 1.95]]}, {"site": "Cd", "mean": 2.14, "tensor": [[2.15, 0, 0], [0, 2.04, 0.12], [0, -0.16, 2.23]]}, {"site": "Te1", "mean": -2.0, "tensor": [[-1.89, 0, 0], [0, -2.04, -0.05], [0, -0.01, -2.06]]}, {"site": "Te2", "mean": -2.06, "tensor": [[-2.11, 0, 0], [0, -1.96, -0.03], [0, -0.02, -2.12]]}], "infrared_active_frequencies_cm-1": [31, 32, 51, 58, 104, 114, 124, 135, 141, 142, 142, 148, 242, 244, 246, 255, 260], "permittivity_that_each_adds": [0.0, 0.04, 0.07, 0.02, 0.01, 0.02, 0.0, 0.33, 0.01, 0.43, 0.45, 0.08, 0.35, 0.35, 0.32, 0.04, 0.06], "other_optical_frequencies_cm-1": [29, 46, 143, 238], "highest_polar_longitudinal_frequency_cm-1": 275}, "ground_state": {"method": "r²SCAN+rVV10", "program": "dft", "energy_above_hull_meV_per_atom": 3, "magnetic_order": "none"}, "notes_on_the_results": {"notes": ["Of the 2.56 that the ions add to the mean permittivity, 0.45 comes from the vibration at 142 cm⁻¹ (kinetic energy 55% Te and 45% Cd), 0.43 from that at 142 cm⁻¹ (50% Te and 50% Cd) and 0.35 from that at 242 cm⁻¹ (84% Mg and 16% Te). The lowest vibration that adds 0.1 or more is at 135 cm⁻¹ (60% Cd and 39% Te), and adds 0.33. The polar vibrations' mean frequency, weighted by what each adds and taken over inverse squares, is 144 cm⁻¹. That leaves out those under 51 cm⁻¹, which together add only 0.04.", "The lowest optical vibration's kinetic energy is 50% Cd and 49% Te, and the highest one's 96% Mg."]}, "run_times": {"this_property": ["r²SCAN+rVV10 finite-difference Γ-point phonons with their ground state (8 atoms, 54 k-points): 45 s on 16 vCPUs (AMD EPYC).", "r²SCAN DFPT permittivity and Born charges with their ground state (8 atoms, 54 k-points, further k-points of its own for the field's response): 40 s on 16 vCPUs (AMD EPYC).", "Together these used 23 vCPU-minutes."]}}